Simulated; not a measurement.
{"step": "NH* + O* → OH* + N*", "face": "Ir(211)", "about": "Part of a network of reactions for the thermal atomic layer deposition of Ir on itself. The slab was cut from the crystal at rev-vdW-DF2's lattice (a = 3.859 Å), and is 8.5 Å thick, with its lowest 50% of atoms held. It has (111) terraces three atoms wide, between (100) steps. In rev-vdW-DF2's tests of this slab with Cl, CO and an adatom, a finer k-mesh than the energies' moved an energy of adsorption by up to 0.008 eV (0.4%), a wider cell (where the site was the same) by 0.009 eV (0.5%), and more held layers by 0.02 eV (1.2%), where the percentages are of those energies' mean size.", "method": "Plane-wave PAW DFT in our DFT code. rev-vdW-DF2 made the structures and vibrations, from starts that learned potentials proposed, and r²SCAN+rVV10, optB88-vdW and RPBE are single points on those structures. optB88-vdW is close kin to rev-vdW-DF2, so their agreement shows little, and RPBE has no dispersion, so it binds large fragments too weakly. A star marks what is adsorbed. Each fragment is alone in its cell on a clean face, where a film that grows is crowded and rough. Energies are electronic, with no zero-point energy unless they say so. The slab is Ir72, with its lowest 36 atoms held, in a cell of 1.09 nm² by 25 Å, with a dipole correction. Its k-mesh is 2×2 shifted for structures and 3×3 shifted for energies, which are extrapolated from a Gaussian smearing of 0.2 eV. Each energy had a search for lower electronic states. rev-vdW-DF2's also tested for a magnet, and the other methods have spin only where it found one. Wavenumbers are with the slab held still, so by the reduced mass the stretch of a bond to one of its atoms is too low, by up to about half where that atom is much the lighter. Reactants and products are each at their lowest found, and apart, from runs that aren't among those timed here. Atoms count as bonded within 1.22 times the sum of their covalent radii plus 0.1 Å, and hollows of different stacking aren't told apart.", "search": "The learned potential PET-MAD began 18 scans and 40 guesses with the bonds half made, and refined the lowest, which it also tried at 24 other places. Another learned potential climbed from 32 copies of the lowest tops. DFT tried 1 of the lowest paths, and a lower one may exist. Moves between sites and conformers are taken to be faster than the step. One calculator jumped between all these structures, which is the likely cause of any warning on its trajectory's energy.", "known_errors": ["Against 15 barriers of small molecules on Ru, Rh, Ir and NiAl, derived from measurements (three are those of functionals that match molecular beams, one of them RPBE), the mean absolute error was 0.41 eV (46% of the mean size) in rev-vdW-DF2, 0.50 (55%) in r²SCAN+rVV10, 0.35 (39%) in optB88-vdW and 0.16 (18%) in RPBE. On average rev-vdW-DF2 put the 7 from the gas 0.56 eV (77%) too low, the 5 splittings on the surface 0.29 eV (31%) too low and the 3 recombinations 0.28 eV (22%) too high. In rev-vdW-DF2, 29 differences between them of over 0.2 eV (0.87 on average) were 58% off, and 86% had the right sign. So rev-vdW-DF2 missed our pass mark (0.2 eV and 25%, with differences under 50% off and 85% right in sign). RPBE met it. Trends between faces are barely tested. No measured case had a halogen, a precursor or a large ligand, or was on Mo or a silicide.", "A random 162 steps were searched again on PET-MAD alone, about three times as hard and from another seed. In rev-vdW-DF2 its top was over 0.1 eV lower (about 14% of a typical barrier) in 24, and that much higher in 11. Only 10 of the lower ones were converged saddles that lead to the products, and those were at most 0.5 eV lower.", "As a test of the program alone, VASP made r²SCAN+rVV10 single points on the same structures for 1099 steps of smaller fragments without spin. Its barriers differed from our DFT code's by a mean 0.004 eV (0.6% of their mean size), and by at most 0.03."], "outcome": "The top is a saddle that was converged on DFT's forces, with a negative curvature along its mode. DFT relaxations from its two sides gave the structures before and after it. Those could stop at 0.05 eV/Å, so either may be a shelf and no true minimum.", "top_above_the_reactants_eV": {"rev-vdW-DF2": 1.08, "r²SCAN+rVV10": 1.02, "optB88-vdW": 1.17, "RPBE": 1.38, "range": "0.36 eV, 31% of their mean size (0.15 eV without RPBE)"}, "reaction_energy_eV": {"rev-vdW-DF2": 0.15, "r²SCAN+rVV10": 0.07, "optB88-vdW": 0.15, "RPBE": 0.15, "range": "0.08 eV, 62% of their mean size (0.08 eV without RPBE)", "signs": "agree"}, "rates": {"about": "By transition-state theory, at kT/h over the highest in free energy of the top and the two sides, with no tunnelling, diffusion or count of equivalent paths. Where two fragments meet, a constant is per site, and is to be multiplied by both coverages. The adsorbate's atoms vibrate harmonically on a rigid slab, with imaginary modes and those under 50 cm⁻¹ raised to that, which understates the entropy of what is loosely bound.", "°C": [200, 300, 400], "forward": {"rev-vdW-DF2_zero_point_change_to_the_top_eV": -0.09, "rev-vdW-DF2_prefactor_over_the_top_at_300_°C_per_s": "1.7e+12", "log10_rate_constant_per_s": {"rev-vdW-DF2": [1.7, 3.5, 4.8], "r²SCAN+rVV10": [2.3, 4.0, 5.3], "optB88-vdW": [0.7, 2.7, 4.1], "RPBE": [-1.5, 0.9, 2.6], "range": [3.8, 3.1, 2.7], "range_without_RPBE": [1.6, 1.3, 1.2]}}, "backward": {"rev-vdW-DF2_zero_point_change_to_the_top_eV": -0.11, "rev-vdW-DF2_prefactor_over_the_top_at_300_°C_per_s": "1.5e+12", "log10_rate_constant_per_s": {"rev-vdW-DF2": [3.4, 4.9, 6.0], "r²SCAN+rVV10": [3.2, 4.8, 5.9], "optB88-vdW": [2.5, 4.2, 5.4], "RPBE": [0.2, 2.3, 3.8], "range": [3.2, 2.6, 2.2], "range_without_RPBE": [0.9, 0.7, 0.6]}}}, "in_rev-vdW-DF2": {"apart": {"NH*": "N to 2 Ir", "O*": "O to 2 Ir", "N*": "N to 2 Ir", "OH*": "O to 2 Ir"}, "along_the_path": {"before": {"eV_against_the_top_on_the_structures_mesh": -0.43, "parting_N1–H2_Å": 1.03, "forming_H2–O3_Å": 2.21, "bonded": "N to 3 Ir; O to 2 Ir"}, "top": {"eV_against_the_top_on_the_structures_mesh": 0.0, "parting_N1–H2_Å": 1.29, "forming_H2–O3_Å": 1.21, "bonded": "N to 3 Ir; O to 2 Ir"}, "after": {"eV_against_the_top_on_the_structures_mesh": -0.14, "parting_N1–H2_Å": 1.93, "forming_H2–O3_Å": 0.99, "bonded": "N to 3 Ir; O to 2 Ir"}}, "at_the_top": {"bonds_to_the_slab_Å": {"N1–Ir(s)": [1.95, 2.02, 2.02], "O3–Ir(s)": [2.02, 2.02]}, "own_bonds_Å": {"N1–H2": 1.29, "H2–O3": 1.21}, "bader_charge_e": -1.21, "bader_charges_e": {"N1": -0.87, "H2": 0.55, "O3": -0.89}, "work_function_eV": {"clean": 5.53, "with_it": 5.6}, "d_band_centre_of_the_bonded_atoms_when_clean_eV": -2.1, "largest_move_of_a_slab_atom_Å": 0.13, "wavenumbers_cm-1": "1183i 350 351 416 488 507 772 1232 1403", "structure_Å": "N1 0.00 0.00 0.10; H2 -0.58 -0.71 1.00; O3 -1.32 -1.62 1.30; Ir(s) -1.38 0.52 -1.28; Ir(s) 0.78 -1.25 -1.28; Ir(s) 1.15 1.41 -0.61; Ir(s) -0.67 -3.10 0.08; Ir(s) -2.90 -1.28 0.08"}}, "run_times": ["a search for a fragment's poses with the learned potential PET-MAD (74 atoms): 125 s on 16 vCPUs (AMD EPYC).", "a search for a step's saddles with the learned potential PET-MAD (75 atoms): 683 s on 16 vCPUs (AMD EPYC).", "rev-vdW-DF2 search for a saddle and its ends in our DFT code, with the learned potential PET-MAD choosing the steps (75 atoms): 602 s on 16 vCPUs (Intel Xeon).", "rev-vdW-DF2 relaxation of a slab in our DFT code (72 atoms): 37 s on 16 vCPUs (AMD EPYC).", "rev-vdW-DF2 single point on a slab in our DFT code, with a search for lower electronic states, 3 runs (72 to 75 atoms): 23 to 445 s each on 16 vCPUs (AMD EPYC, Intel Xeon).", "r²SCAN+rVV10 single point on a slab in our DFT code, with a search for lower electronic states, 2 runs (72 to 75 atoms): 120 to 220 s each on 16 vCPUs (AMD EPYC).", "optB88-vdW single point on a slab in our DFT code, with a search for lower electronic states, 2 runs (72 to 75 atoms): 48 to 144 s each on 16 vCPUs (AMD EPYC, Intel Xeon).", "RPBE single point on a slab in our DFT code, with a search for lower electronic states, 2 runs (72 to 75 atoms): 37 to 72 s each on 16 vCPUs (AMD EPYC).", "searches for saddles and their ends with a learned potential, and not DFT (75 atoms): 26 s on one shared H100.", "rev-vdW-DF2 force constants of an adsorbate by finite differences in our DFT code (75 atoms): 285 s on 16 vCPUs (AMD EPYC)."]}